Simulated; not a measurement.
{"formula": "BaCuCl3", "space_group": "P2_1/c", "property": "orbital make-up of the electronic states", "method": {"name": "r²SCAN+rVV10, with Löwdin's projections of the states", "program": "our DFT code", "known_error": "In our tests on 61 crystals, our DFT code and VASP agreed within 0.05 eV on a centre and 1 point on a share nine times in ten, but another choice of orbitals often changes a share by 10 to 60% of itself, and typically moves a centre by 0.1 eV, or by 0.3 for an early metal's d and 0.7 for a metal's p."}, "notes": ["Our DFT code projects the states on free atoms' orbitals, made orthogonal by Löwdin's method, and our own script averages over energy, so counts and shares are approximate.", "A shell's centre is the mean energy of the middle 80% of its filled states, over all its element's atoms, and its marks are the means around their 10% and 90% points. Its count includes its share of the bonds, so a formally empty shell has one too.", "Energies are from the valence-band top, and states are counted down to −12 eV, or −17 for Ba 5p and Cl 3p. A shell may have gaps between its marks, so its centre is a mean and needn't be a level. Weight in a distant band can pull a mark far out, and the centre too.", "The shares of the highest filled and the lowest empty state are means over any states that are degenerate with them. Those within 0.3 eV can differ, since a flatter band nearby can outweigh that state.", "The empty d shell of Ba is projected on for the shares, and not for the counts.", "The d shell of Ba is wide enough to take in part of the neighbours' states, so its weight in the filled states can be too high.", "These states are calculated without spin–orbit coupling, which would split Ba 5p.", "The remaining notes are on the crystal's structure and ground state.", "r²SCAN binds monovalent Cu in halides too weakly against divalent Cu and the metal, by 0.3 to 0.5 eV for each Cu atom in our tests against measurement. So it makes the real CuCl, CuBr and CuI unstable, and halides with less Cu too stable.", "r²SCAN+rVV10 puts Cu's and Ag's filled d levels too high, so such a compound's gap is typically 1 to 2 eV too narrow, and can close."], "caution": "Some of these results are doubtful; see the notes after them.", "structure": {"cell": {"a": 6.359, "b": 8.508, "c": 11.396, "beta": 124.07}, "sites": [["Ba", "4e", 0.1753, 0.1137, 0.2482], ["Cu", "4e", 0.145, 0.6209, 0.0629], ["Cl", "4e", 0.0947, 0.1769, 0.9508], ["Cl", "4e", 0.3167, 0.6803, 0.9414], ["Cl", "4e", 0.3442, 0.0328, 0.7488]], "relaxed_in": "r²SCAN+rVV10", "starting_structure": "a calculated one from the Alexandria database"}, "values": {"filled_shells": {"Ba 5p": {"electrons_per_atom": 6.0, "centre_eV": -12.47, "lower_mark_eV": -12.7, "upper_mark_eV": -12.3}, "Cu 3d": {"electrons_per_atom": 9.8, "centre_eV": -0.91, "lower_mark_eV": -3.3, "upper_mark_eV": -0.2}, "Cl 3p": {"electrons_per_atom": 5.7, "centre_eV": -3.54, "lower_mark_eV": -4.7, "upper_mark_eV": -1.8}}, "shares_within_0.3_eV_of_the_valence_band_top_percent": {"Cu 3d": 74, "Cl 3p": 22, "Ba 5d": 1, "the rest": 2}, "shares_within_0.3_eV_of_the_conduction_band_bottom_percent": {"Cl 3p": 17, "Ba 5d": 8, "Cu 3d": 6, "the rest": 69}, "shares_of_the_highest_filled_state_percent": {"Cu 3d": 73, "Cl 3p": 25, "Ba 5d": 1, "the rest": 1}, "shares_of_the_lowest_empty_state_percent": {"Cl 3p": 13, "Cu 3d": 6, "Ba 5d": 2, "the rest": 78}}, "ground_state": {"method": "r²SCAN+rVV10", "program": "our DFT code", "energy_above_hull_meV_per_atom": 28, "magnetic_order": "none"}, "notes_on_the_results": {"notes": ["The highest energy at which Ba 5p holds most of the states is −12.14 eV, and the next band begins 6.80 eV above that.", "The rest of the states lies in shells that aren't named, such as most elements' outer s, or in no orbital, as between the atoms. At the conduction-band bottom it is so large that the named shells are a poor description. Most metals' empty p shells aren't projected on, so their neighbours' counts and shares take in part of that weight."]}, "run_times": {"this_property": ["Our DFT code, r²SCAN+rVV10 single point with density of states, 2 runs (20 atoms, 36 k-points, 378-point k-mesh for the density of states): 67 s to 1.7 min each on 16 vCPUs (Intel Xeon).", "Of these, the runs added for the analysis of the shells (methods run: r²SCAN+rVV10) used 18 vCPU-minutes.", "Of these, the runs added for the analysis of the band edges (methods run: r²SCAN+rVV10) used 27 vCPU-minutes.", "A calculation may also rest on runs that weren't added for it."]}}